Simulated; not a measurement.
{"material": "amorphous SiO₂/largely crystalline HfO₂ with an oxide layer of 75% Ti and 25% Mo", "family": "dipole layers between amorphous silica and largely crystalline hafnia", "design": {"dopant": "Ti", "codopant": "Mo", "share": 25}, "added_cations_1e14_per_cm2": {"Mo": 1.81, "Ti": 5.44}, "method": "Learned potentials made this structure. NEP89 quenched the two films, and PET-MAD relaxed them, and then, with every mass set to 25 u, melted the middle of the stack at 5000 K, held it at 3200 K for 4.5 ps, cooled it to 1400 K in 9 ps and then to 100 K, and relaxed it. r²SCAN at 500 eV (PAW, Γ point, dipole correction) then relaxed it for up to 12 steps, towards 0.12 eV/Å. Atoms tagged 0 stayed where the potentials put them, and those tagged 2 moved as one body. The undoped stacks' and crystalline oxides' values were calculated beforehand in the DFT code, with the same PAW files. A threshold shift is the vacuum step of a blank, which is the same stack with a layer of HfO₂, less this stack's.", "check_against_measurements": "This method missed its check: for six elements, differences between mean shifts were 0.32 V off, where 0.25 was allowed and predicting no change gives 0.44. That supports a large change's direction, and not its size. The other quantities are unchecked. No measured shift was compared for Mo. Measured with Ti alone, in other stacks: about +0.25 V for 1 nm of its oxide (Maeng et al., Applied Physics Letters 96, 082905, 2010).", "limits": "There is no silicon channel, gate metal or fixed charge, and the layer was put at the interface by hand. The potentials have no explicit long-range electrostatics. PET-MAD's energies favour large dipoles more than r²SCAN's do, so it probably exaggerates differences between layers. The slab's free faces can set its gap. The melt's height is fixed by an assumed volume for each oxide, which the added thickness mostly repeats.", "note": "This is one small glass. Its step scatters from glass to glass by 0.6 to 1.2 V, depending on the layer, so only the mean of many is a prediction. A state's shares are as the DFT code divides it among the atoms, and another division would give other shares.", "zero_of_the_shifts": "The blank only adds HfO₂ to HfO₂, which should shift nothing, yet its vacuum step lies 0.26 ± 0.05 V from that of the stack with no layer, for an unknown cause. So the zero of these shifts is unsure by about that much, and those from the blank were mostly more negative than the measured ones. This layer's mean shift is negative from the blank and positive from the stack with no layer, so the calculation doesn't show which way it moves a threshold.", "threshold_shift_of_all_cells_V": {"mean": -0.128, "standard_error": 0.061, "cells": 125, "mean_from_the_stack_with_no_layer": 0.131}, "r2SCAN": {"vacuum_step_hafnia_less_silica_eV": -1.479, "slab_gap_eV": 2.189, "highest_filled_state_shares": {"Si": 0.0, "O": 0.94, "Hf": 0.02, "Mo": 0.01, "Ti": 0.03}, "lowest_empty_state_shares": {"Si": 0.0, "O": 0.36, "Hf": 0.04, "Mo": 0.59, "Ti": 0.01}, "threshold_shift_V": 0.061, "largest_force_left_eV_per_angstrom": 0.084, "dopants": {"Mo": {"effective_coordination_number": 4.84, "oxygen_bond_angstrom": 1.876, "share_of_its_oxygens_on_Si": 0.0, "share_of_its_oxygens_on_Hf": 0.73}, "Ti": {"effective_coordination_number": 4.26, "oxygen_bond_angstrom": 1.843, "share_of_its_oxygens_on_Si": 0.33, "share_of_its_oxygens_on_Hf": 0.46}}, "Si_O_Si_bridges": 43, "oxygens_on_one_Si": 10, "O_O_bonds": 0}, "structure_from_the_learned_potentials": {"cell_angstrom": [10.5, 10.5, 29.0], "elements": "Si O O Si Si Si Si O O Si Si O Si O O O O O O Si O O Si O O O O Si O Si O Si O O O O O O Si O O O Si O Si O Si Si O Si O Si Si O O Si O O O O O O O Si O Si O O O O O O O O O Hf Hf Hf O O O Hf O Hf O Hf O Hf Hf Hf O O O Hf O O Hf Hf O O Hf Hf O O O Hf O O Hf O O Hf O O O O O Hf Hf O O Hf O O Hf O O Hf Hf O O O O O O O O O O O Hf O O O O Mo Mo O O O Ti O Ti O Ti O O Ti O O O O O O Ti O O Ti O O", "tags": "00011000001101010111011001100101111101110100111110001101111001001010101012121222221222212211211211212121112211121121212211221222211121121121112211111111111111111111111111", "positions_angstrom": [[0.76, 0.581, 5.697], [4.452, 4.374, 7.863], [8.65, 3.185, 6.586], [3.517, 3.031, 13.037], [9.95, 5.446, 9.987], [4.683, 7.5, 6.396], [5.706, 1.906, 5.789], [0.191, 9.733, 6.404], [2.17, 0.05, 5.044], [8.631, 1.666, 5.997], [7.096, 5.939, 10.473], [4.631, 8.001, 10.116], [9.533, 9.768, 7.546], [8.39, 9.097, 18.006], [4.379, 6.017, 5.783], [0.644, 4.85, 10.884], [1.183, 1.844, 6.622], [9.726, 0.786, 12.659], [8.628, 5.636, 10.898], [6.936, 0.343, 10.465], [5.341, 3.475, 5.525], [6.029, 0.008, 9.121], [6.335, 3.299, 11.638], [3.704, 10.429, 7.299], [3.813, 7.754, 7.752], [6.447, 9.605, 11.43], [10.329, 6.987, 9.53], [9.352, 4.511, 7.19], [2.787, 3.875, 5.886], [1.165, 5.14, 12.416], [4.206, 8.718, 5.406], [8.337, 9.178, 16.366], [10.441, 9.616, 8.858], [6.477, 6.963, 11.561], [7.645, 3.546, 12.569], [8.607, 0.392, 10.383], [7.197, 1.58, 5.246], [4.427, 8.307, 12.653], [3.271, 4.265, 9.043], [6.32, 4.501, 10.502], [8.646, 0.603, 7.239], [3.269, 3.325, 10.366], [1.56, 3.396, 6.833], [2.054, 3.38, 8.379], [3.396, 7.423, 9.27], [10.372, 4.89, 13.365], [0.49, 8.45, 9.855], [2.637, 1.767, 10.616], [2.082, 8.262, 9.694], [7.62, 7.162, 7.545], [9.89, 1.242, 5.004], [4.726, 0.668, 8.329], [5.507, 8.268, 11.454], [3.053, 1.68, 12.203], [8.622, 8.436, 7.542], [10.139, 0.338, 11.154], [7.103, 6.678, 9.014], [3.623, 0.999, 9.536], [5.006, 3.449, 12.53], [9.582, 4.357, 8.786], [0.354, 4.46, 6.554], [0.118, 9.249, 11.233], [4.675, 0.869, 5.07], [4.265, 4.461, 6.238], [7.77, 0.938, 17.788], [3.661, 10.243, 5.674], [3.081, 5.827, 9.47], [8.454, 5.859, 6.961], [1.704, 6.684, 12.474], [5.608, 1.663, 7.406], [6.446, 1.819, 10.967], [6.298, 7.531, 6.658], [2.48, 4.912, 19.743], [6.636, 1.555, 23.994], [4.894, 8.54, 20.257], [5.198, 1.554, 22.468], [4.075, 3.296, 16.498], [10.453, 5.049, 22.464], [6.31, 10.302, 22.181], [9.081, 5.048, 23.932], [3.784, 6.809, 21.989], [10.448, 1.553, 22.465], [4.909, 1.53, 20.325], [5.195, 8.555, 22.474], [3.782, 10.307, 21.986], [7.783, 10.302, 23.566], [9.042, 3.293, 21.981], [3.568, 6.796, 19.905], [7.786, 6.801, 23.566], [7.786, 3.298, 23.564], [0.219, 3.25, 18.463], [7.881, 5.23, 15.012], [3.825, 8.559, 23.946], [1.039, 5.192, 18.174], [10.224, 5.079, 20.258], [9.036, 6.803, 21.982], [3.737, 10.291, 19.876], [8.971, 10.234, 19.796], [1.384, 8.554, 23.993], [2.594, 10.143, 18.261], [2.533, 6.803, 23.571], [9.119, 3.406, 19.837], [6.319, 3.302, 22.173], [2.334, 8.508, 20.175], [2.539, 4.851, 16.773], [3.544, 3.168, 19.886], [1.07, 3.301, 22.173], [6.642, 5.05, 23.994], [1.223, 1.421, 18.424], [10.121, 5.214, 16.687], [7.627, 6.519, 17.97], [2.535, 3.301, 23.567], [5.188, 4.995, 16.706], [7.48, 1.427, 20.189], [1.062, 6.803, 22.18], [5.493, 10.398, 18.577], [1.06, 10.304, 22.18], [8.887, 6.836, 19.873], [2.531, 10.304, 23.57], [9.077, 8.553, 23.937], [7.713, 5.165, 20.141], [6.328, 8.538, 18.535], [3.826, 1.554, 23.942], [3.791, 3.3, 21.985], [6.262, 5.03, 18.719], [6.311, 6.804, 22.183], [1.389, 5.051, 23.993], [10.447, 8.554, 22.466], [5.202, 5.051, 22.469], [5.069, 6.875, 18.387], [2.345, 1.486, 20.138], [10.46, 6.974, 18.559], [9.032, 10.304, 21.979], [4.955, 5.13, 20.323], [0.097, 10.222, 18.577], [6.637, 8.552, 23.996], [7.548, 8.469, 20.117], [3.426, 6.588, 14.666], [1.384, 1.557, 23.995], [5.188, 3.253, 18.61], [3.752, 6.488, 16.623], [2.375, 4.162, 12.797], [3.83, 5.052, 23.938], [9.076, 1.548, 23.939], [1.015, 1.225, 10.608], [6.493, 1.682, 18.683], [2.388, 9.708, 16.041], [7.601, 3.39, 18.42], [6.88, 0.759, 14.182], [8.898, 7.8, 15.752], [8.669, 6.122, 16.373], [4.082, 0.154, 15.261], [2.889, 7.698, 13.431], [10.041, 1.541, 20.252], [8.773, 4.162, 13.854], [1.138, 8.653, 16.767], [5.627, 1.868, 16.647], [5.758, 0.345, 15.592], [3.783, 8.538, 16.561], [2.407, 6.942, 18.202], [6.657, 9.248, 16.32], [1.57, 0.795, 16.35], [9.084, 2.633, 14.761], [9.074, 10.354, 15.556], [8.698, 0.984, 14.181], [10.146, 8.597, 20.359], [2.078, 9.13, 14.331], [1.086, 8.554, 18.775], [3.644, 2.89, 14.642], [2.886, 2.571, 17.959]]}, "structure_after_r2SCAN": {"cell_angstrom": [10.5, 10.5, 29.0], "elements": "Si O O Si Si Si Si O O Si Si O Si O O O O O O Si O O Si O O O O Si O Si O Si O O O O O O Si O O O Si O Si O Si Si O Si O Si Si O O Si O O O O O O O Si O Si O O O O O O O O O Hf Hf Hf O O O Hf O Hf O Hf O Hf Hf Hf O O O Hf O O Hf Hf O O Hf Hf O O O Hf O O Hf O O Hf O O O O O Hf Hf O O Hf O O Hf O O Hf Hf O O O O O O O O O O O Hf O O O O Mo Mo O O O Ti O Ti O Ti O O Ti O O O O O O Ti O O Ti O O", "tags": "00011000001101010111011001100101111101110100111110001101111001001010101012121222221222212211211211212121112211121121212211221222211121121121112211111111111111111111111111", "positions_angstrom": [[0.76, 0.581, 5.697], [4.452, 4.374, 7.863], [8.65, 3.185, 6.586], [3.635, 2.961, 13.014], [10.025, 5.419, 9.983], [4.683, 7.5, 6.396], [5.706, 1.906, 5.789], [0.191, 9.733, 6.404], [2.17, 0.05, 5.044], [8.631, 1.666, 5.997], [7.191, 5.922, 10.474], [4.687, 7.965, 10.125], [9.533, 9.768, 7.546], [8.742, 8.897, 17.928], [4.379, 6.017, 5.783], [0.73, 4.793, 10.857], [1.183, 1.844, 6.622], [9.833, 0.77, 12.598], [8.724, 5.642, 10.913], [6.997, 0.324, 10.416], [5.341, 3.475, 5.525], [6.045, -0.0, 9.101], [6.445, 3.267, 11.615], [3.704, 10.429, 7.299], [3.813, 7.754, 7.752], [6.554, 9.564, 11.371], [10.419, 6.948, 9.509], [9.352, 4.511, 7.19], [2.787, 3.875, 5.886], [1.289, 5.072, 12.382], [4.206, 8.718, 5.406], [8.668, 9.034, 16.294], [10.467, 9.589, 8.842], [6.56, 6.926, 11.568], [7.748, 3.485, 12.565], [8.67, 0.376, 10.331], [7.197, 1.58, 5.246], [4.581, 8.3, 12.668], [3.277, 4.262, 9.04], [6.44, 4.474, 10.491], [8.646, 0.603, 7.239], [3.307, 3.307, 10.348], [1.56, 3.396, 6.833], [2.054, 3.38, 8.379], [3.44, 7.414, 9.278], [10.495, 4.845, 13.337], [0.545, 8.426, 9.833], [2.685, 1.752, 10.606], [2.139, 8.272, 9.692], [7.62, 7.162, 7.545], [9.89, 1.242, 5.004], [4.726, 0.668, 8.329], [5.609, 8.238, 11.43], [3.141, 1.629, 12.175], [8.622, 8.436, 7.542], [10.207, 0.311, 11.088], [7.152, 6.679, 9.028], [3.656, 0.982, 9.534], [5.103, 3.416, 12.485], [9.582, 4.357, 8.786], [0.354, 4.46, 6.554], [0.169, 9.221, 11.208], [4.675, 0.869, 5.07], [4.265, 4.461, 6.238], [8.155, 0.742, 17.794], [3.661, 10.243, 5.674], [3.117, 5.822, 9.488], [8.454, 5.859, 6.961], [1.872, 6.596, 12.439], [5.608, 1.663, 7.406], [6.531, 1.794, 10.938], [6.298, 7.531, 6.658], [2.839, 4.73, 19.674], [6.986, 1.364, 23.928], [5.252, 8.353, 20.18], [5.548, 1.363, 22.403], [4.382, 3.099, 16.436], [10.803, 4.858, 22.398], [6.66, 10.112, 22.116], [9.43, 4.857, 23.867], [4.134, 6.618, 21.923], [10.798, 1.362, 22.4], [5.247, 1.342, 20.273], [5.545, 8.364, 22.408], [4.132, 10.116, 21.92], [8.133, 10.111, 23.5], [9.392, 3.103, 21.915], [3.925, 6.604, 19.837], [8.136, 6.611, 23.501], [8.136, 3.108, 23.498], [0.556, 3.084, 18.402], [8.103, 5.136, 15.023], [4.174, 8.368, 23.88], [1.386, 5.014, 18.092], [10.577, 4.895, 20.205], [9.386, 6.613, 21.916], [4.083, 10.103, 19.817], [9.311, 10.034, 19.718], [1.734, 8.363, 23.928], [2.939, 9.964, 18.209], [2.883, 6.613, 23.505], [9.471, 3.231, 19.769], [6.669, 3.111, 22.107], [2.692, 8.317, 20.116], [2.883, 4.68, 16.71], [3.882, 2.977, 19.83], [1.419, 3.11, 22.108], [6.991, 4.859, 23.928], [1.55, 1.245, 18.379], [10.476, 5.073, 16.607], [7.986, 6.341, 17.905], [2.885, 3.111, 23.502], [5.509, 4.787, 16.643], [7.784, 1.208, 20.171], [1.412, 6.613, 22.114], [5.835, 10.223, 18.516], [1.41, 10.114, 22.114], [9.241, 6.654, 19.807], [2.881, 10.114, 23.504], [9.426, 8.363, 23.871], [8.071, 4.973, 20.059], [6.67, 8.35, 18.451], [4.176, 1.363, 23.877], [4.141, 3.109, 21.919], [6.609, 4.833, 18.645], [6.661, 6.614, 22.117], [1.739, 4.86, 23.928], [10.797, 8.364, 22.4], [5.552, 4.86, 22.404], [5.425, 6.679, 18.316], [2.681, 1.298, 20.087], [10.821, 6.786, 18.512], [9.382, 10.114, 21.914], [5.317, 4.948, 20.256], [0.444, 10.033, 18.52], [6.986, 8.362, 23.931], [7.896, 8.285, 20.039], [3.72, 6.411, 14.597], [1.734, 1.366, 23.929], [5.541, 3.05, 18.574], [4.093, 6.313, 16.547], [2.475, 4.078, 12.806], [4.18, 4.862, 23.873], [9.426, 1.358, 23.873], [1.074, 1.213, 10.57], [6.848, 1.486, 18.66], [2.716, 9.532, 16.02], [7.94, 3.178, 18.368], [7.117, 0.626, 14.145], [9.232, 7.674, 15.644], [9.025, 6.006, 16.311], [4.351, 0.013, 15.211], [3.1, 7.548, 13.417], [10.374, 1.357, 20.168], [8.924, 4.064, 13.828], [1.472, 8.452, 16.737], [5.953, 1.672, 16.607], [6.034, 0.158, 15.552], [4.137, 8.375, 16.53], [2.767, 6.759, 18.14], [6.985, 9.077, 16.27], [1.895, 0.616, 16.324], [9.27, 2.557, 14.758], [9.368, 10.253, 15.515], [8.916, 0.905, 14.171], [10.496, 8.411, 20.292], [2.318, 8.969, 14.325], [1.443, 8.372, 18.712], [3.828, 2.752, 14.604], [3.216, 2.398, 17.916]]}, "run_times": ["melt and quench of 2 cells with the learned potential PET-MAD, 64 runs (170 atoms): 2,052 to 5,872 s each on 4 vCPUs (AMD EPYC, Intel Xeon).", "r²SCAN relaxation, 127 runs (170 atoms): 117 to 719 s each on 16 vCPUs (AMD EPYC, Intel Xeon).", "HSE06 single point, 4 runs (170 atoms): 478 to 1,026 s each on 16 vCPUs (AMD EPYC, Intel Xeon)."]}